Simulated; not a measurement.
{"formula": "Ag2HgSnSe4", "space_group": "Pmn2_1", "property": "doping limits", "method": {"name": "r²SCAN+rVV10 supercells of the charged native defects, at one k-point, corrected for their size, and set against HSE06's band edges, with the energies of some that come near setting a limit from a larger supercell of 96 atoms", "program": "VASP 6.6.1, with our DFT code for the band edges and the permittivity, and pydefect 0.10.1 for the correction", "known_error": "Where two crystals' limits differed by 0.75 eV or more, the one with the lower value had reached the higher measured carrier density in 26 of 26 p-type pairs, mostly against three oxides, and 36 of 47 n-type ones, and in wide gaps the limits can be too hopeful by 0.7 eV or more."}, "notes": ["A limit is the Fermi level at which the first of these native defects costs nothing, and says nothing of whether a dopant dissolves or is shallow.", "The remaining notes are on the crystal's structure and ground state.", "r²SCAN+rVV10 puts Cu's and Ag's filled d levels too high, so such a compound's gap is typically 0.6 to 1.1 eV too narrow, and can close."], "structure": {"cell": {"a": 8.386, "b": 7.45, "c": 7.073}, "sites": [["Ag", "4b", 0.2438, 0.1794, 0], ["Hg", "2a", 0, 0.3518, 0.4695], ["Sn", "2a", 0, 0.6678, 0.9791], ["Se", "2a", 0, 0.3489, 0.8529], ["Se", "2a", 0, 0.6828, 0.3408], ["Se", "4b", 0.2554, 0.1562, 0.3665]], "relaxed_in": "r²SCAN+rVV10", "starting_structure": "a measured one from the Crystallography Open Database"}, "values": {"host_band_gap_eV": 0.43, "p_type_limit_above_valence_band_eV": 0.17, "n_type_limit_below_conduction_band_eV": -0.22, "growth_for_these_limits": "the best for each doping"}, "ground_state": {"method": "r²SCAN+rVV10", "program": "our DFT code", "energy_above_hull_meV_per_atom": 14, "magnetic_order": "none"}, "notes_on_the_results": {"notes": ["The limits are from vacancies of Ag, Hg, Sn and Se; interstitial Ag, Hg, Sn and Se; the antisites Se on Ag, Se on Hg, Se on Sn, Ag on Se, Hg on Se, Hg on Ag, Sn on Ag, Sn on Hg, Ag on Hg, Ag on Sn, Hg on Sn and Sn on Se. Net charges are in brackets, with any spin. With its electrons paired, each is taken at its usual charges, or, if it has none, at growing charges of both signs, up to one that is too great for it, and beyond 4 only as far as its ions' full charges lead. Unpaired electrons are tried where one of those states has a level for them. A listed state needn't be the defect's stable one anywhere in the gap, and at a high charge may include carriers that the host traps beside it. The supercell has 48 atoms, and its images lie 10.3 Å apart. There, at one mean-value k-point, away from Γ, VASP relaxed 160 defect structures with PBEsol, and then, with r²SCAN+rVV10, each defect's best at each charge that it held. A relaxation stops, often at its first step in the second functional, once it is predicted to gain under 4 meV more in the first or 8 meV in the second, and that gain is counted. One that runs out of steps may have up to 50 meV left. The size correction (after Kumagai and Oba) uses a static permittivity taken as 12.4 to 16.6 by axis. In our DFT code's perturbation theory with r²SCAN a polar vibration is too near zero in frequency to fix the permittivity, and that vibration is taken as real and very soft. That functional gives this crystal next to no gap, so the permittivity is a rough one, from a coarse k-mesh that avoids the points of high symmetry.", "Aligned by the mean electrostatic potential, HSE06's valence-band top lies 0.30 eV below r²SCAN+rVV10's, and its conduction-band bottom 0.09 eV above r²SCAN+rVV10's, whose gap is 0.04 eV with the supercell's settings. Since its bands meet or nearly do, r²SCAN+rVV10's edges needn't be the same states as HSE06's, so whatever rests on them is rough. Spin–orbit coupling is left out, and may narrow that gap by up to a few tenths of an eV. The chemical potentials are bounded by the crystal's competing phases, calculated in our DFT code with r²SCAN+rVV10 at 0 K. Any lower form of its own formula is ignored. These energies put the crystal 14 meV per atom above its competing phases of other formulas, which is within the functional's error, so it is taken as level with them, which narrows the chemical potentials' range or fixes them.", "With r²SCAN+rVV10, VASP also relaxed the defects that come within 0.2 eV of setting a limit in a larger supercell, of 96 atoms whose images lie 13.3 Å apart, and corrected them likewise. That changed their energies by +0.01 eV for Hg on Ag (+), 0.00 eV for Ag on Hg (−) and −0.04 eV for the Ag vacancy (−). The results include those changes, while the structures and the other defects' energies are the first cell's. The first cell alone gave a p-type limit of 0.18 eV and an n-type limit of −0.22 eV. In our tests, doubling the cell once more moved such defects' pinning levels by 0.03 eV on average, either way, and by 0.16 at most.", "p-type limit: 0.17 eV, counted from the valence-band top into the gap. With the Fermi level there, Hg on Ag (+) costs nothing. This gap is too narrow, beside the method's error, to tell whether p-type doping is hindered. This is with chemical potentials, counted from the elements at 0 K, of −0.17 eV for Ag, −0.46 eV for Hg, −1.24 eV for Sn and −0.05 eV for Se, in equilibrium with solid HgSe from the Materials Project, solid SnSe₂ from the Materials Project, solid Ag₈SnSe₆ from the Materials Project and solid AgSe₂ (structure by analogy). The limit depends on how stable solid AgSe₂ really is, for which only a predicted structure was used.", "In that growth, with the Fermi level at the valence-band top, the formation energies, in the order in which the donors would pin it, are −0.17 eV for Hg on Ag (+), 0.09 eV for interstitial Ag (+), 0.28 eV for Sn on Hg (2+), 0.55 eV for Sn on Ag (3+), 0.57 eV for interstitial Hg (2+), 0.74 eV for interstitial Sn (2+), 0.77 eV for Sn on Ag (2+, spin 1/2), 1.51 eV for interstitial Sn (3+, spin 1/2), 2.16 eV for interstitial Sn (4+), 1.14 eV for the Se vacancy (2+), 0.63 eV for Sn on Hg (+, spin 1/2), 1.44 eV for Se on Hg (2+), 0.83 eV for Sn on Ag (+), 1.70 eV for Hg on Se (2+), 0.89 eV for Se on Ag (+), 1.17 eV for Se on Hg (+, spin 1/2), 1.23 eV for interstitial Hg (+, spin 1/2), 1.40 eV for Ag on Se (+), 1.61 eV for the Se vacancy (+, spin 1/2), 1.64 eV for Hg on Se (+, spin 1/2) and 1.84 eV for interstitial Sn (+, spin 1/2). Where a defect costs more at a greater charge, by these energies it never takes that charge with the Fermi level in the gap. Hg on Ag (+) has 4 Se at 2.67 to 2.75 Å, where Ag had 4 Se at 2.60 to 2.67 Å.", "n-type limit: −0.22 eV, counted from the conduction-band bottom into the gap, and so inside the band. Only with the Fermi level there would Ag on Hg (−) cost nothing. By HSE06's edges that is too near the edge to tell whether n-type doping is hindered. This is with chemical potentials, counted from the elements at 0 K, of −0.10 eV for Ag, −0.32 eV for Hg, −0.95 eV for Sn and −0.19 eV for Se, in equilibrium with solid HgSe from the Materials Project, solid SnSe₂ from the Materials Project, solid Ag₈SnSe₆ from the Materials Project and solid AgSnSe₂ from the Materials Project.", "In that growth, with the Fermi level at the conduction-band bottom, the formation energies, in the order in which the acceptors would pin it, are 0.22 eV for Ag on Hg (−), 0.25 eV for the Ag vacancy (−), 1.06 eV for the Hg vacancy (2−), 1.30 eV for Hg on Sn (2−), 2.55 eV for Ag on Sn (3−), 1.96 eV for Ag on Sn (2−, spin 1/2), 1.97 eV for the Se vacancy (2−), 4.04 eV for the Sn vacancy (4−), 3.28 eV for the Sn vacancy (3−, spin 1/2), 2.49 eV for Hg on Se (2−), 2.52 eV for interstitial Se (2−), 1.41 eV for the Hg vacancy (−, spin 1/2), 2.90 eV for Sn on Se (2−), 1.50 eV for Hg on Sn (−, spin 1/2), 1.74 eV for Ag on Se (−), 2.04 eV for interstitial Se (−, spin 1/2), 2.10 eV for the Se vacancy (−, spin 1/2), 2.20 eV for Hg on Se (−, spin 1/2) and 2.62 eV for Sn on Se (−, spin 1/2). Where a defect costs more at a greater charge, by these energies it never takes that charge with the Fermi level in the gap. For Ag on Se (3−) and Hg on Se (4−) there is only a rough estimate from PBEsol, by which each would pin the Fermi level later. Ag on Hg (−) has 4 Se at 2.58 to 2.67 Å, where Hg had 4 Se at 2.63 to 2.71 Å.", "Se on Ag (3+), Se on Ag (2+), Se on Hg (4+), Se on Hg (3+), Se on Sn (2+), Se on Sn (+), Ag on Se (3+), Ag on Se (2+), Hg on Se (4+) and Hg on Se (3+) are left out, since each doesn't hold that charge here, and takes electrons from the valence band or from distant atoms. Ag on Se (2−) and Hg on Se (3−) are left out, since each doesn't hold that charge here, and gives electrons to the conduction band or to distant atoms. Whether a defect holds a charge was tested only in PBEsol or r²SCAN, so a state that is left out might be held with the Fermi level between r²SCAN's band edge and HSE06's. Both limits lie beyond r²SCAN's own band edges, so such a state could pin the Fermi level sooner. A hole or an electron in a wide orbital that is made of a band's own states is taken to move with that band's edge from r²SCAN to HSE06. The formation energies above include that change, which is 0.30 eV for interstitial Hg (+, spin 1/2), 0.61 eV for interstitial Sn (4+), 0.30 eV for interstitial Sn (3+, spin 1/2), 0.09 eV for interstitial Sn (+, spin 1/2), 0.61 eV for Hg on Se (2+), 0.30 eV for Hg on Se (+, spin 1/2), 0.30 eV for the Se vacancy (−, spin 1/2), 0.30 eV for the Hg vacancy (−, spin 1/2) and 0.30 eV for Hg on Sn (−, spin 1/2)."]}, "run_times": {"this_property": ["Our DFT code, r²SCAN single point, 2 runs (16 atoms): 23 s (24 k-points) and 72 s (200 k-points) on 4 vCPUs (Intel Xeon).", "Our DFT code, r²SCAN single point with band energies (16 atoms, 120 k-points, bands at 127 k-points): 4 s on one H100 GPU.", "Our DFT code, r²SCAN single point with band energies, 2 runs (16 atoms, 120 k-points): 14 s (bands at 20 k-points) and 31 s (bands at 18 k-points) on 16 vCPUs.", "Our DFT code, r²SCAN single point with band energies (16 atoms, 54 k-points, bands at 4 k-points): 40 s on 4 vCPUs (Intel Xeon).", "Our DFT code, HSE06 single point with band energies, 2 runs (16 atoms, 36 k-points): 3.4 min (bands at 4 k-points) and 12 min (bands at 3 k-points) on 16 vCPUs (AMD EPYC).", "Our DFT code, HSE06 single point (16 atoms, 36 k-points): 9.7 min on 16 vCPUs (Intel Xeon).", "Our DFT code, r²SCAN DFPT permittivity and Born charges with their ground state (16 atoms, 3×3×3 k-mesh): 6.3 min on 16 vCPUs (AMD EPYC).", "Our DFT code, r²SCAN DFPT Γ-point phonons with their ground state (16 atoms, 3×3×3 k-mesh): 76 min on 16 vCPUs (AMD EPYC).", "pydefect, finite-size charge corrections, 205 runs: 2 to 4 s each on 4 vCPUs (Intel Xeon), summing to 9.7 min.", "Its runs, timed or not, include those on the perfect crystal, and any on an element, but not those behind its hull of competing phases."]}}